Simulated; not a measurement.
{"formula": "C5H11KO8S", "space_group": "P2_1", "property": "Raman spectrum", "method": {"name": "harmonic modes at Γ, from force constants by displacements in r²SCAN+rVV10, and Born charges and Raman tensors by perturbation theory in r²SCAN, with Placzek's formula for a powder's areas at 532 nm and 300 K, off resonance", "program": "The DFT code, with our own scripts for the modes, their symmetries and their areas", "known_error": "In our tests on 40 insulators, half of 110 measured Raman lines were met within 1.4%, and nine in ten within 7%; the line of largest area was the one that is measured strongest in 8 of 10 crystals (whose spectra we took from memory), and no efficiency was set against a measured one."}, "notes": ["Strongest means of largest area. Widths aren't calculated, and a narrow line may stand taller.", "Only a few kinds of bond are examined in naming a mode's motion, so it may also stretch others.", "Polar modes are given at their transverse frequencies, with only the Raman area that is scattered within about 15 cm⁻¹ of those. Their longitudinal and oblique waves scatter at other frequencies, and are left out of the lines, the total and the shares.", "Stability away from Γ wasn't calculated.", "The remaining notes are on the crystal's structure and ground state.", "The gap in r²SCAN+rVV10 is typically 20 to 30% too narrow, by our tests."], "caution": "Some of these results are doubtful; see the notes after them.", "values": {"lines_allowed_by_symmetry": 153, "strongest_line_cm-1": 3026, "strongest_line_percent_of_area": 8, "strongest_line_efficiency_1e-9_per_cm_per_sr": 35, "total_efficiency_1e-9_per_cm_per_sr": 440, "lines": [{"frequency_cm-1": 46, "symmetry": "A", "area_percent_of_strongest": null, "kinetic_energy_and_motion": "O 53%, C 23%; shifts C₅H₁₁O₈S groups"}, {"frequency_cm-1": 60, "symmetry": "B", "area_percent_of_strongest": 1, "kinetic_energy_and_motion": "O 55%, K 25%"}, {"frequency_cm-1": 63, "symmetry": "A", "area_percent_of_strongest": 3, "kinetic_energy_and_motion": "O 52%, K 29%"}, {"frequency_cm-1": 71, "symmetry": "A", "area_percent_of_strongest": "<1", "kinetic_energy_and_motion": "O 56%, K 26%"}, {"frequency_cm-1": 76, "symmetry": "A", "area_percent_of_strongest": "<1", "kinetic_energy_and_motion": "O 46%, C 26%, K 17%"}, {"frequency_cm-1": 78, "symmetry": "B", "area_percent_of_strongest": "<1", "kinetic_energy_and_motion": "O 63%, C 16%; turns C₅H₁₁O₈S groups"}, {"frequency_cm-1": 90, "symmetry": "B", "area_percent_of_strongest": 1, "kinetic_energy_and_motion": "O 78%; bends C₅H₁₁O₈S groups"}, {"frequency_cm-1": 97, "symmetry": "A", "area_percent_of_strongest": 1, "kinetic_energy_and_motion": "O 63%, C 17%"}, {"frequency_cm-1": 100, "symmetry": "A", "area_percent_of_strongest": 2, "kinetic_energy_and_motion": "O 70%; bends C₅H₁₁O₈S groups"}, {"frequency_cm-1": 105, "symmetry": "B", "area_percent_of_strongest": "<1", "kinetic_energy_and_motion": "O 48%, K 23%, C 19%"}, {"frequency_cm-1": 110, "symmetry": "B", "area_percent_of_strongest": 2, "kinetic_energy_and_motion": "K 60%, O 29%"}, {"frequency_cm-1": 118, "symmetry": "A", "area_percent_of_strongest": "<1", "kinetic_energy_and_motion": "K 49%, O 31%"}, {"frequency_cm-1": 121, "symmetry": "B", "area_percent_of_strongest": 1, "kinetic_energy_and_motion": "O 47%, C 25%, K 15%"}, {"frequency_cm-1": 126, "symmetry": "A", "area_percent_of_strongest": 1, "kinetic_energy_and_motion": "K 41%, O 38%"}, {"frequency_cm-1": 137, "symmetry": "B", "area_percent_of_strongest": "<1", "kinetic_energy_and_motion": "O 48%, K 36%"}, {"frequency_cm-1": 138, "symmetry": "A", "area_percent_of_strongest": 1, "kinetic_energy_and_motion": "O 53%, K 31%"}, {"frequency_cm-1": 149, "symmetry": "A", "area_percent_of_strongest": 1, "kinetic_energy_and_motion": "O 54%, K 18%, C 16%"}, {"frequency_cm-1": 152, "symmetry": "A", "area_percent_of_strongest": 4, "kinetic_energy_and_motion": "O 43%, K 32%; bends C₅H₁₁O₈S groups"}, {"frequency_cm-1": 153, "symmetry": "B", "area_percent_of_strongest": 2, "kinetic_energy_and_motion": "O 48%, C 21%, K 20%"}, {"frequency_cm-1": 159, "symmetry": "B", "area_percent_of_strongest": 3, "kinetic_energy_and_motion": "O 66%, K 17%; bends C₅H₁₁O₈S groups"}, {"frequency_cm-1": 166, "symmetry": "B", "area_percent_of_strongest": "<1", "kinetic_energy_and_motion": "K 49%, O 39%"}, {"frequency_cm-1": 181, "symmetry": "B", "area_percent_of_strongest": 2, "kinetic_energy_and_motion": "O 75%"}, {"frequency_cm-1": 185, "symmetry": "A", "area_percent_of_strongest": 3, "kinetic_energy_and_motion": "O 83%; bends C₅H₁₁O₈S groups"}, {"frequency_cm-1": 193, "symmetry": "B", "area_percent_of_strongest": 2, "kinetic_energy_and_motion": "O 72%; bends C₅H₁₁O₈S groups"}, {"frequency_cm-1": 196, "symmetry": "A", "area_percent_of_strongest": 2, "kinetic_energy_and_motion": "O 75%; bends C₅H₁₁O₈S groups"}, {"frequency_cm-1": 202, "symmetry": "A", "area_percent_of_strongest": 6, "kinetic_energy_and_motion": "O 72%; bends C₅H₁₁O₈S groups"}, {"frequency_cm-1": 206, "symmetry": "B", "area_percent_of_strongest": "<1", "kinetic_energy_and_motion": "O 77%; bends C₅H₁₁O₈S groups"}, {"frequency_cm-1": 213, "symmetry": "A", "area_percent_of_strongest": 9, "kinetic_energy_and_motion": "O 73%; bends C₅H₁₁O₈S groups"}, {"frequency_cm-1": 233, "symmetry": "B", "area_percent_of_strongest": 4, "kinetic_energy_and_motion": "O 59%, C 21%, H 17%; bends C₅H₁₁O₈S groups"}, {"frequency_cm-1": 238, "symmetry": "A", "area_percent_of_strongest": 1, "kinetic_energy_and_motion": "O 66%, C 16%; bends C₅H₁₁O₈S groups"}, {"frequency_cm-1": 244, "symmetry": "B", "area_percent_of_strongest": 3, "kinetic_energy_and_motion": "O 80%; bends C₅H₁₁O₈S groups"}, {"frequency_cm-1": 254, "symmetry": "A", "area_percent_of_strongest": 10, "kinetic_energy_and_motion": "O 63%, C 22%; bends C₅H₁₁O₈S groups"}, {"frequency_cm-1": 259, "symmetry": "B", "area_percent_of_strongest": 2, "kinetic_energy_and_motion": "O 70%, C 18%; bends C₅H₁₁O₈S groups"}, {"frequency_cm-1": 286, "symmetry": "B", "area_percent_of_strongest": 3, "kinetic_energy_and_motion": "O 78%; bends C₅H₁₁O₈S groups"}, {"frequency_cm-1": 289, "symmetry": "A", "area_percent_of_strongest": 1, "kinetic_energy_and_motion": "O 85%; bends C₅H₁₁O₈S groups"}, {"frequency_cm-1": 314, "symmetry": "B", "area_percent_of_strongest": 5, "kinetic_energy_and_motion": "O 81%; bends C₅H₁₁O₈S groups"}, {"frequency_cm-1": 321, "symmetry": "A", "area_percent_of_strongest": 25, "kinetic_energy_and_motion": "O 87%; bends C₅H₁₁O₈S groups"}, {"frequency_cm-1": 330, "symmetry": "B", "area_percent_of_strongest": 1, "kinetic_energy_and_motion": "O 75%; bends C₅H₁₁O₈S groups"}, {"frequency_cm-1": 331, "symmetry": "A", "area_percent_of_strongest": 8, "kinetic_energy_and_motion": "O 77%; bends C₅H₁₁O₈S groups"}, {"frequency_cm-1": 349, "symmetry": "B", "area_percent_of_strongest": 2, "kinetic_energy_and_motion": "O 84%; bends C₅H₁₁O₈S groups"}, {"frequency_cm-1": 352, "symmetry": "A", "area_percent_of_strongest": 22, "kinetic_energy_and_motion": "O 84%; bends C₅H₁₁O₈S groups"}, {"frequency_cm-1": 361, "symmetry": "B", "area_percent_of_strongest": "<1", "kinetic_energy_and_motion": "O 69%, C 16%; bends C₅H₁₁O₈S groups"}, {"frequency_cm-1": 368, "symmetry": "A", "area_percent_of_strongest": 9, "kinetic_energy_and_motion": "O 67%, C 21%; bends C₅H₁₁O₈S groups"}, {"frequency_cm-1": 382, "symmetry": "A", "area_percent_of_strongest": 22, "kinetic_energy_and_motion": "O 71%, C 20%; bends C₅H₁₁O₈S groups"}, {"frequency_cm-1": 384, "symmetry": "B", "area_percent_of_strongest": 2, "kinetic_energy_and_motion": "O 71%, C 19%; bends C₅H₁₁O₈S groups"}, {"frequency_cm-1": 427, "symmetry": "B", "area_percent_of_strongest": 7, "kinetic_energy_and_motion": "H 79%; bends C₅H₁₁O₈S groups"}, {"frequency_cm-1": 433, "symmetry": "A", "area_percent_of_strongest": 8, "kinetic_energy_and_motion": "H 83%; bends C₅H₁₁O₈S groups"}, {"frequency_cm-1": 466, "symmetry": "B", "area_percent_of_strongest": 1, "kinetic_energy_and_motion": "O 55%, C 26%, H 19%; bends C₅H₁₁O₈S groups"}, {"frequency_cm-1": 469, "symmetry": "A", "area_percent_of_strongest": 3, "kinetic_energy_and_motion": "O 58%, C 30%; bends C₅H₁₁O₈S groups"}, {"frequency_cm-1": 495, "symmetry": "B", "area_percent_of_strongest": 4, "kinetic_energy_and_motion": "C 43%, O 32%, H 24%; bends C₅H₁₁O₈S groups"}, {"frequency_cm-1": 496, "symmetry": "A", "area_percent_of_strongest": 4, "kinetic_energy_and_motion": "C 44%, O 31%, H 25%; bends C₅H₁₁O₈S groups"}, {"frequency_cm-1": 519, "symmetry": "A", "area_percent_of_strongest": 10, "kinetic_energy_and_motion": "O 75%; bends C₅H₁₁O₈S groups"}, {"frequency_cm-1": 521, "symmetry": "B", "area_percent_of_strongest": 5, "kinetic_energy_and_motion": "O 74%; bends C₅H₁₁O₈S groups"}, {"frequency_cm-1": 525, "symmetry": "A", "area_percent_of_strongest": 5, "kinetic_energy_and_motion": "O 66%, C 16%; bends C₅H₁₁O₈S groups"}, {"frequency_cm-1": 527, "symmetry": "B", "area_percent_of_strongest": 4, "kinetic_energy_and_motion": "O 70%; bends C₅H₁₁O₈S groups"}, {"frequency_cm-1": 580, "symmetry": "A", "area_percent_of_strongest": 4, "kinetic_energy_and_motion": "O 47%, C 29%; bends C₅H₁₁O₈S groups"}, {"frequency_cm-1": 582, "symmetry": "B", "area_percent_of_strongest": 4, "kinetic_energy_and_motion": "O 46%, C 31%; bends C₅H₁₁O₈S groups"}, {"frequency_cm-1": 612, "symmetry": "B", "area_percent_of_strongest": 1, "kinetic_energy_and_motion": "O 37%, S 30%, C 23%; bends C₅H₁₁O₈S groups"}, {"frequency_cm-1": 619, "symmetry": "A", "area_percent_of_strongest": 6, "kinetic_energy_and_motion": "O 38%, S 30%, C 22%; bends C₅H₁₁O₈S groups"}, {"frequency_cm-1": 708, "symmetry": "A", "area_percent_of_strongest": 2, "kinetic_energy_and_motion": "H 90%; bends C₅H₁₁O₈S groups"}, {"frequency_cm-1": 712, "symmetry": "B", "area_percent_of_strongest": "<1", "kinetic_energy_and_motion": "H 87%; bends C₅H₁₁O₈S groups"}, {"frequency_cm-1": 735, "symmetry": "B", "area_percent_of_strongest": "<1", "kinetic_energy_and_motion": "H 66%, C 19%; bends C₅H₁₁O₈S groups"}, {"frequency_cm-1": 736, "symmetry": "A", "area_percent_of_strongest": "<1", "kinetic_energy_and_motion": "H 72%; bends C₅H₁₁O₈S groups"}, {"frequency_cm-1": 755, "symmetry": "B", "area_percent_of_strongest": 1, "kinetic_energy_and_motion": "H 55%, C 26%, O 16%; bends C₅H₁₁O₈S groups"}, {"frequency_cm-1": 755, "symmetry": "A", "area_percent_of_strongest": 3, "kinetic_energy_and_motion": "C 38%, H 37%, O 23%; bends C₅H₁₁O₈S groups"}, {"frequency_cm-1": 765, "symmetry": "A", "area_percent_of_strongest": 3, "kinetic_energy_and_motion": "H 46%, C 37%; bends C₅H₁₁O₈S groups"}, {"frequency_cm-1": 769, "symmetry": "B", "area_percent_of_strongest": "<1", "kinetic_energy_and_motion": "C 43%, H 36%, O 20%; bends C₅H₁₁O₈S groups"}, {"frequency_cm-1": 785, "symmetry": "A", "area_percent_of_strongest": 10, "kinetic_energy_and_motion": "H 68%, C 22%; bends C₅H₁₁O₈S groups"}, {"frequency_cm-1": 785, "symmetry": "B", "area_percent_of_strongest": 5, "kinetic_energy_and_motion": "H 57%, C 29%; bends C₅H₁₁O₈S groups"}, {"frequency_cm-1": 791, "symmetry": "A", "area_percent_of_strongest": 8, "kinetic_energy_and_motion": "H 69%, C 16%; bends C₅H₁₁O₈S groups"}, {"frequency_cm-1": 797, "symmetry": "B", "area_percent_of_strongest": 2, "kinetic_energy_and_motion": "H 60%, C 24%; bends C₅H₁₁O₈S groups"}, {"frequency_cm-1": 809, "symmetry": "A", "area_percent_of_strongest": 15, "kinetic_energy_and_motion": "C 53%, O 25%, H 21%; bends C₅H₁₁O₈S groups"}, {"frequency_cm-1": 809, "symmetry": "B", "area_percent_of_strongest": 4, "kinetic_energy_and_motion": "H 40%, C 39%, O 20%; bends C₅H₁₁O₈S groups"}, {"frequency_cm-1": 858, "symmetry": "B", "area_percent_of_strongest": 11, "kinetic_energy_and_motion": "C 51%, H 31%, O 16%"}, {"frequency_cm-1": 859, "symmetry": "A", "area_percent_of_strongest": 41, "kinetic_energy_and_motion": "C 53%, H 31%"}, {"frequency_cm-1": 915, "symmetry": "B", "area_percent_of_strongest": 1, "kinetic_energy_and_motion": "C 55%, H 28%, O 17%"}, {"frequency_cm-1": 915, "symmetry": "A", "area_percent_of_strongest": 10, "kinetic_energy_and_motion": "C 55%, H 28%, O 17%"}, {"frequency_cm-1": 954, "symmetry": "A", "area_percent_of_strongest": 6, "kinetic_energy_and_motion": "C 47%, H 34%, O 19%; bends C₅H₁₁O₈S groups"}, {"frequency_cm-1": 958, "symmetry": "B", "area_percent_of_strongest": 3, "kinetic_energy_and_motion": "C 48%, H 31%, O 21%"}, {"frequency_cm-1": 972, "symmetry": "B", "area_percent_of_strongest": 2, "kinetic_energy_and_motion": "C 39%, H 37%, O 23%"}, {"frequency_cm-1": 973, "symmetry": "A", "area_percent_of_strongest": 3, "kinetic_energy_and_motion": "C 39%, H 35%, O 26%"}, {"frequency_cm-1": 1028, "symmetry": "B", "area_percent_of_strongest": 10, "kinetic_energy_and_motion": "O 64%, S 15%; stretches S–O symmetrically"}, {"frequency_cm-1": 1031, "symmetry": "A", "area_percent_of_strongest": 55, "kinetic_energy_and_motion": "O 61%, C 16%; stretches S–O symmetrically"}, {"frequency_cm-1": 1038, "symmetry": "A", "area_percent_of_strongest": 3, "kinetic_energy_and_motion": "C 50%, O 29%, H 20%; stretches C–O"}, {"frequency_cm-1": 1049, "symmetry": "B", "area_percent_of_strongest": 2, "kinetic_energy_and_motion": "C 53%, O 24%, H 23%"}, {"frequency_cm-1": 1056, "symmetry": "A", "area_percent_of_strongest": 6, "kinetic_energy_and_motion": "C 57%, H 23%, O 19%"}, {"frequency_cm-1": 1059, "symmetry": "B", "area_percent_of_strongest": 1, "kinetic_energy_and_motion": "C 54%, O 25%, H 20%; stretches C–O"}, {"frequency_cm-1": 1073, "symmetry": "A", "area_percent_of_strongest": 12, "kinetic_energy_and_motion": "C 55%, H 25%, O 19%"}, {"frequency_cm-1": 1078, "symmetry": "B", "area_percent_of_strongest": 2, "kinetic_energy_and_motion": "C 59%, H 28%"}, {"frequency_cm-1": 1103, "symmetry": "A", "area_percent_of_strongest": 22, "kinetic_energy_and_motion": "C 50%, O 26%, H 22%; stretches C–O"}, {"frequency_cm-1": 1105, "symmetry": "B", "area_percent_of_strongest": 6, "kinetic_energy_and_motion": "C 49%, O 27%, H 22%; stretches C–O"}, {"frequency_cm-1": 1120, "symmetry": "A", "area_percent_of_strongest": 7, "kinetic_energy_and_motion": "C 50%, O 26%, H 22%"}, {"frequency_cm-1": 1123, "symmetry": "B", "area_percent_of_strongest": 3, "kinetic_energy_and_motion": "C 54%, O 23%, H 23%; stretches C–O"}, {"frequency_cm-1": 1141, "symmetry": "B", "area_percent_of_strongest": 7, "kinetic_energy_and_motion": "C 52%, H 23%, O 21%"}, {"frequency_cm-1": 1145, "symmetry": "A", "area_percent_of_strongest": 5, "kinetic_energy_and_motion": "C 53%, O 22%, H 22%"}, {"frequency_cm-1": 1163, "symmetry": "B", "area_percent_of_strongest": 3, "kinetic_energy_and_motion": "O 49%, S 35%; stretches S–O antisymmetrically"}, {"frequency_cm-1": 1165, "symmetry": "A", "area_percent_of_strongest": 11, "kinetic_energy_and_motion": "O 45%, S 33%, H 16%; stretches S–O antisymmetrically"}, {"frequency_cm-1": 1197, "symmetry": "A", "area_percent_of_strongest": 7, "kinetic_energy_and_motion": "O 50%, S 34%; stretches S–O antisymmetrically"}, {"frequency_cm-1": 1207, "symmetry": "B", "area_percent_of_strongest": 2, "kinetic_energy_and_motion": "H 83%; bends C₅H₁₁O₈S groups"}, {"frequency_cm-1": 1223, "symmetry": "B", "area_percent_of_strongest": 5, "kinetic_energy_and_motion": "O 39%, H 26%, S 24%; stretches S–O antisymmetrically"}, {"frequency_cm-1": 1223, "symmetry": "A", "area_percent_of_strongest": 13, "kinetic_energy_and_motion": "H 80%, C 15%; bends C₅H₁₁O₈S groups"}, {"frequency_cm-1": 1244, "symmetry": "A", "area_percent_of_strongest": 4, "kinetic_energy_and_motion": "H 86%; bends C₅H₁₁O₈S groups"}, {"frequency_cm-1": 1245, "symmetry": "B", "area_percent_of_strongest": 2, "kinetic_energy_and_motion": "H 85%; bends C₅H₁₁O₈S groups"}, {"frequency_cm-1": 1249, "symmetry": "B", "area_percent_of_strongest": 1, "kinetic_energy_and_motion": "H 72%; bends C₅H₁₁O₈S groups"}, {"frequency_cm-1": 1254, "symmetry": "A", "area_percent_of_strongest": 6, "kinetic_energy_and_motion": "H 77%; bends C₅H₁₁O₈S groups"}, {"frequency_cm-1": 1268, "symmetry": "B", "area_percent_of_strongest": "<1", "kinetic_energy_and_motion": "H 70%; bends C₅H₁₁O₈S groups"}, {"frequency_cm-1": 1269, "symmetry": "A", "area_percent_of_strongest": 4, "kinetic_energy_and_motion": "H 75%; bends C₅H₁₁O₈S groups"}, {"frequency_cm-1": 1289, "symmetry": "A", "area_percent_of_strongest": "<1", "kinetic_energy_and_motion": "H 84%; bends C₅H₁₁O₈S groups"}, {"frequency_cm-1": 1293, "symmetry": "B", "area_percent_of_strongest": 12, "kinetic_energy_and_motion": "H 78%; bends C₅H₁₁O₈S groups"}, {"frequency_cm-1": 1307, "symmetry": "A", "area_percent_of_strongest": 3, "kinetic_energy_and_motion": "H 78%, C 19%; bends C₅H₁₁O₈S groups"}, {"frequency_cm-1": 1319, "symmetry": "B", "area_percent_of_strongest": 2, "kinetic_energy_and_motion": "H 82%, C 15%; bends C₅H₁₁O₈S groups"}, {"frequency_cm-1": 1343, "symmetry": "A", "area_percent_of_strongest": 6, "kinetic_energy_and_motion": "H 82%, C 16%; bends C₅H₁₁O₈S groups"}, {"frequency_cm-1": 1349, "symmetry": "B", "area_percent_of_strongest": 1, "kinetic_energy_and_motion": "H 76%, C 23%; bends C₅H₁₁O₈S groups"}, {"frequency_cm-1": 1356, "symmetry": "A", "area_percent_of_strongest": 3, "kinetic_energy_and_motion": "H 80%, C 18%; bends C₅H₁₁O₈S groups"}, {"frequency_cm-1": 1362, "symmetry": "B", "area_percent_of_strongest": 2, "kinetic_energy_and_motion": "H 83%; bends C₅H₁₁O₈S groups"}, {"frequency_cm-1": 1374, "symmetry": "A", "area_percent_of_strongest": 1, "kinetic_energy_and_motion": "H 72%, C 26%; bends C₅H₁₁O₈S groups"}, {"frequency_cm-1": 1375, "symmetry": "B", "area_percent_of_strongest": 3, "kinetic_energy_and_motion": "H 73%, C 26%; bends C₅H₁₁O₈S groups"}, {"frequency_cm-1": 1391, "symmetry": "A", "area_percent_of_strongest": 3, "kinetic_energy_and_motion": "H 75%, C 19%; bends C₅H₁₁O₈S groups"}, {"frequency_cm-1": 1398, "symmetry": "B", "area_percent_of_strongest": "<1", "kinetic_energy_and_motion": "H 69%, C 26%; bends C₅H₁₁O₈S groups"}, {"frequency_cm-1": 1410, "symmetry": "B", "area_percent_of_strongest": 2, "kinetic_energy_and_motion": "H 76%, C 19%; bends C₅H₁₁O₈S groups"}, {"frequency_cm-1": 1411, "symmetry": "A", "area_percent_of_strongest": 5, "kinetic_energy_and_motion": "H 74%, C 23%; bends C₅H₁₁O₈S groups"}, {"frequency_cm-1": 1412, "symmetry": "A", "area_percent_of_strongest": 3, "kinetic_energy_and_motion": "H 74%, C 20%; bends C₅H₁₁O₈S groups"}, {"frequency_cm-1": 1413, "symmetry": "B", "area_percent_of_strongest": 1, "kinetic_energy_and_motion": "H 74%, C 22%; bends C₅H₁₁O₈S groups"}, {"frequency_cm-1": 1422, "symmetry": "A", "area_percent_of_strongest": 2, "kinetic_energy_and_motion": "H 80%; bends C₅H₁₁O₈S groups"}, {"frequency_cm-1": 1422, "symmetry": "B", "area_percent_of_strongest": 2, "kinetic_energy_and_motion": "H 83%; bends C₅H₁₁O₈S groups"}, {"frequency_cm-1": 1445, "symmetry": "A", "area_percent_of_strongest": 3, "kinetic_energy_and_motion": "H 74%, C 20%; bends C₅H₁₁O₈S groups"}, {"frequency_cm-1": 1449, "symmetry": "B", "area_percent_of_strongest": 2, "kinetic_energy_and_motion": "H 76%, C 17%; bends C₅H₁₁O₈S groups"}, {"frequency_cm-1": 1492, "symmetry": "A", "area_percent_of_strongest": 6, "kinetic_energy_and_motion": "H 86%; bends C₅H₁₁O₈S groups"}, {"frequency_cm-1": 1494, "symmetry": "B", "area_percent_of_strongest": 2, "kinetic_energy_and_motion": "H 81%, C 16%; bends C₅H₁₁O₈S groups"}, {"frequency_cm-1": 1497, "symmetry": "A", "area_percent_of_strongest": 5, "kinetic_energy_and_motion": "H 79%, C 17%; bends C₅H₁₁O₈S groups"}, {"frequency_cm-1": 1498, "symmetry": "B", "area_percent_of_strongest": 3, "kinetic_energy_and_motion": "H 84%; bends C₅H₁₁O₈S groups"}, {"frequency_cm-1": 2997, "symmetry": "A", "area_percent_of_strongest": 34, "kinetic_energy_and_motion": "H 93%; stretches C–H"}, {"frequency_cm-1": 2998, "symmetry": "B", "area_percent_of_strongest": 8, "kinetic_energy_and_motion": "H 93%; stretches C–H"}, {"frequency_cm-1": 3011, "symmetry": "B", "area_percent_of_strongest": 5, "kinetic_energy_and_motion": "H 93%; stretches C–H"}, {"frequency_cm-1": 3011, "symmetry": "A", "area_percent_of_strongest": 80, "kinetic_energy_and_motion": "H 93%; stretches C–H"}, {"frequency_cm-1": 3017, "symmetry": "A", "area_percent_of_strongest": 47, "kinetic_energy_and_motion": "H 93%; stretches C–H"}, {"frequency_cm-1": 3018, "symmetry": "B", "area_percent_of_strongest": 2, "kinetic_energy_and_motion": "H 93%; stretches C–H"}, {"frequency_cm-1": 3026, "symmetry": "A", "area_percent_of_strongest": 100, "kinetic_energy_and_motion": "H 94%; stretches C–H symmetrically"}, {"frequency_cm-1": 3027, "symmetry": "B", "area_percent_of_strongest": 14, "kinetic_energy_and_motion": "H 95%; stretches C–H symmetrically"}, {"frequency_cm-1": 3030, "symmetry": "A", "area_percent_of_strongest": 15, "kinetic_energy_and_motion": "H 93%; stretches C–H"}, {"frequency_cm-1": 3030, "symmetry": "B", "area_percent_of_strongest": 2, "kinetic_energy_and_motion": "H 92%; stretches C–H"}, {"frequency_cm-1": 3078, "symmetry": "B", "area_percent_of_strongest": 12, "kinetic_energy_and_motion": "H 90%; stretches C–H antisymmetrically"}, {"frequency_cm-1": 3078, "symmetry": "A", "area_percent_of_strongest": 10, "kinetic_energy_and_motion": "H 90%; stretches C–H antisymmetrically"}, {"frequency_cm-1": 3356, "symmetry": "A", "area_percent_of_strongest": 53, "kinetic_energy_and_motion": "H 94%; stretches O–H"}, {"frequency_cm-1": 3356, "symmetry": "B", "area_percent_of_strongest": 13, "kinetic_energy_and_motion": "H 94%; stretches O–H"}, {"frequency_cm-1": 3387, "symmetry": "B", "area_percent_of_strongest": 15, "kinetic_energy_and_motion": "H 94%; stretches O–H"}, {"frequency_cm-1": 3388, "symmetry": "A", "area_percent_of_strongest": 56, "kinetic_energy_and_motion": "H 94%; stretches O–H"}, {"frequency_cm-1": 3468, "symmetry": "A", "area_percent_of_strongest": 48, "kinetic_energy_and_motion": "H 94%; stretches O–H"}, {"frequency_cm-1": 3477, "symmetry": "B", "area_percent_of_strongest": 11, "kinetic_energy_and_motion": "H 94%; stretches O–H"}, {"frequency_cm-1": 3493, "symmetry": "A", "area_percent_of_strongest": 56, "kinetic_energy_and_motion": "H 94%; stretches O–H"}, {"frequency_cm-1": 3495, "symmetry": "B", "area_percent_of_strongest": 2, "kinetic_energy_and_motion": "H 94%; stretches O–H"}, {"frequency_cm-1": 3623, "symmetry": "A", "area_percent_of_strongest": 20, "kinetic_energy_and_motion": "H 94%; stretches O–H"}, {"frequency_cm-1": 3628, "symmetry": "B", "area_percent_of_strongest": 8, "kinetic_energy_and_motion": "H 94%; stretches O–H"}], "optical_modes_by_where_symmetry_allows_them": {"Raman and infrared": "77A + 76B"}, "mean_electronic_permittivity": 2.52}, "structure": {"cell": {"a": 5.302, "b": 8.932, "c": 9.626, "beta": 103.32}, "sites": [["K", "2a", -0.0019, 0.0003, 0.4351], ["H", "2a", 0.0635, 0.2718, 0.076], ["H", "2a", 0.0378, 0.5468, 0.9057], ["H", "2a", 0.107, 0.2365, 0.7534], ["H", "2a", 0.1267, 0.9679, 0.8098], ["H", "2a", 0.1631, 0.2723, 0.3131], ["H", "2a", 0.2111, 0.6175, 0.1597], ["H", "2a", 0.4133, 0.0225, 0.1283], ["H", "2a", 0.4477, 0.9327, 0.6758], ["H", "2a", 0.4255, 0.4021, 0.1401], ["H", "2a", 0.4558, 0.6852, 0.6397], ["H", "2a", 0.5116, 0.7899, 0.063], ["C", "2a", 0.1387, 0.7588, 0.9168], ["C", "2a", 0.173, 0.8515, 0.7889], ["C", "2a", 0.2194, 0.7385, 0.1799], ["C", "2a", 0.308, 0.817, 0.0581], ["C", "2a", 0.4451, 0.8562, 0.7641], ["O", "2a", 0.0007, 0.7991, 0.6618], ["O", "2a", 0.0193, 0.2992, 0.8117], ["O", "2a", 0.1903, 0.6052, 0.8985], ["O", "2a", 0.2698, 0.9742, 0.0622], ["O", "2a", 0.305, 0.6893, 0.451], ["O", "2a", 0.3166, 0.1796, 0.6529], ["O", "2a", 0.4522, 0.2145, 0.264], ["O", "2a", 0.4829, 0.9198, 0.378], ["S", "2a", 0.4429, 0.7594, 0.3524]], "relaxed_in": "r²SCAN+rVV10", "starting_structure": "a measured one from the Crystallography Open Database"}, "ground_state": {"method": "r²SCAN+rVV10", "program": "dft", "energy_above_hull_meV_per_atom": 177, "magnetic_order": "none"}, "notes_on_the_results": {"notes": ["Its lines under 50 cm⁻¹ aren't counted among the strongest, in the shares or in the efficiencies. They lie close to the laser's own line, and their areas go nearly as the inverse square of an unsure frequency. As calculated, and in percent of the strongest line above 50 cm⁻¹, the area is 4 at 46 cm⁻¹.", "The line at 3011 cm⁻¹ is 80% as strong as the strongest, so the calculation's error could make them change places.", "In the vibration at 3026 cm⁻¹, with the largest move of an atom taken as 0.1 Å, the first-order changes of length include −0.02 to +0.11 Å for C–H (1.09 to 1.10 Å long).", "For the three strongest lines above 50 cm⁻¹, the sites with at least 15% of the kinetic energy are: H9 (48%) and H8 (28%) in the A line at 3026 cm⁻¹; H11 (42%) and H1 (42%) in the A line at 3011 cm⁻¹; H3 (93%) in the A line at 3388 cm⁻¹. An element's sites are numbered in the structure's order."]}, "run_times": {"this_property": ["r²SCAN+rVV10 finite-difference Γ-point phonons with their ground state (52 atoms, 24 k-points): 16 min on 16 vCPUs (Intel Xeon).", "r²SCAN DFPT permittivity and Born charges with their ground state (52 atoms, 24 k-points, further k-points of its own for the field's response): 41 s on 16 vCPUs (Intel Xeon).", "r²SCAN DFPT Raman tensors and χ⁽²⁾ with their ground state (52 atoms, 12 k-points, 24-point k-mesh for the density and further k-points of its own for the field's response): 90 s on 16 vCPUs (Intel Xeon).", "Together these used 4.8 vCPU-hours."]}}